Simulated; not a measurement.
{"material": "amorphous Y₅₅Zr₂₅Al₂₀ oxide", "family": "amorphous high-κ oxides", "design": {"base": "Y", "second": "Zr", "second_percent": 25, "third": "Al", "third_percent": 20, "fourth": null, "fourth_percent": 0, "nitrogen": 0}, "nominal_atomic_percent": {"Al": 7.62, "O": 61.9, "Y": 20.95, "Zr": 9.52}, "method": "One cell of this glass, which learned potentials quenched from the melt and DFT then relaxed. One cell's values scatter about the glass's. Springs kept the hot anions from pairing. So fast a quench leaves more disorder than a real glass has, and the composition may really crystallise or unmix. VASP then calculated the cells in r²SCAN+rVV10 at one k-point, without spin. A cell counts as relaxed if no force is over 0.15 eV/Å. A learned potential proposes how the ions follow a strain or a field, and directions in which it slides are pinned. That can leave one cell's modulus a fifth too high. The moduli are Voigt's averages, an upper bound. Neighbours are counted within 1.32 times the cation's usual distance to its three nearest anions, and their means are over the cations. The mean bond length averages each kind of bond's median. The formation energy is from the elements' crystals and molecules, whose runs had their own cutoff and k-meshes, with no correction. The electrons' responses are plain r²SCAN's. The spectrum is of independent electrons on a finer mesh, with the empty bands raised by HSE06's shift. Tauc's line is fitted where α is 30,000 to 200,000 per cm, and no gap is given where it ends well below the cells' lowest transitions. The index is at 633 nm, from ε∞ in a finite field, with that spectrum's dispersion.", "check_against_measurements": {"summary": "Against measurements on dense films and bulk glasses of oxides and oxynitrides, this method's mean error, and its root-mean-square error in a change, were: density 1% low and 5% (45 cases); Young's modulus 18% low and 21% (29 cases); index 1% high and 3% (34 cases); dielectric constant κ 3% low and 37% (76 cases); Tauc gap 13% low and 23% (31 cases, and 1 with no value). Over amorphous materials of all sorts, they were 1% high and 2% for 50 bond lengths, and 1% high and 13% for 53 coordination numbers. No formation energy or thermal conductivity was compared.", "properties": {"density": {"bar": "met", "least_change_taken_as_resolved": "12%"}, "Young's modulus": {"bar": "missed, with an error in a change of 21% (23% among films), against a bar of 11% and 64% for predicting no change", "least_change_taken_as_resolved": "26%"}, "refractive index": {"bar": "missed, with an error in a change of 4.1% among films, against a bar of 3.5% and 19% for predicting no change", "least_change_taken_as_resolved": "7%"}, "dielectric constant κ": {"bar": "missed, with an error in a change of 37% (45% among films), against a bar of 15% and 90% for predicting no change", "least_change_taken_as_resolved": "57%"}, "Tauc gap": {"bar": "missed, with an error in a change of 23%, against a bar of 9% and 39% for predicting no change", "least_change_taken_as_resolved": "26%"}, "mean bond length": {"bar": "missed, with an error in a change of 2.7% among films, against a bar of 2% and 22% for predicting no change", "least_change_taken_as_resolved": "4%"}, "mean coordination number": {"bar": "missed, with an error in a change of 13% (15% among films), against a bar of 10% and 69% for predicting no change", "least_change_taken_as_resolved": "17%"}}}, "atoms_in_the_cell": {"Al": 7, "O": 60, "Y": 21, "Zr": 9}, "density_g_per_cm3": 4.904, "youngs_modulus_gpa": 121.246, "mean_coordination": 5.919, "mean_bond_length_angstrom": 2.186, "formation_energy_ev_per_atom": -3.681, "static_dielectric_constant": 17.804, "refractive_index": 1.98, "tauc_gap_ev": 5.274, "bulk_modulus_gpa": 107.6, "shear_modulus_gpa": 46.2, "electronic_dielectric_constant": 3.812, "hse06_gap_between_levels_at_gamma_ev": 5.003, "failures": [], "structure_from_the_learned_potential": {"cubic_cell_side_angstrom": 10.923, "positions_angstrom": {"Al": [[6.797, 5.703, 10.006], [1.669, 1.187, 2.36], [10.032, 6.442, 2.904], [4.385, 2.405, 2.084], [4.23, 8.688, 2.997], [5.101, 3.4, 5.019], [6.049, 6.366, 4.472]], "O": [[3.479, 8.724, 4.575], [0.559, 8.865, 2.1], [10.78, 1.839, 8.453], [7.257, 7.84, 4.603], [4.569, 10.831, 6.702], [8.673, 5.093, 6.468], [4.759, 5.007, 4.422], [5.362, 6.969, 6.065], [8.49, 3.814, 0.251], [0.23, 7.37, 10.288], [7.031, 0.085, 9.189], [9.512, 7.723, 7.028], [7.21, 10.87, 5.215], [0.52, 0.818, 1.062], [6.555, 2.968, 5.901], [5.685, 1.011, 1.134], [7.285, 5.265, 3.923], [8.821, 0.967, 0.225], [5.23, 7.19, 3.015], [6.377, 6.142, 0.731], [2.514, 2.929, 8.816], [4.796, 2.076, 3.833], [5.528, 3.58, 1.363], [3.349, 5.332, 7.593], [8.423, 9.895, 2.441], [8.052, 2.15, 8.61], [0.285, 4.895, 7.724], [5.551, 9.81, 3.222], [8.82, 6.558, 1.658], [4.654, 9.373, 9.413], [1.389, 2.303, 5.896], [3.358, 6.337, 10.889], [8.847, 9.209, 9.901], [1.77, 10.844, 6.895], [3.105, 3.756, 2.344], [6.134, 7.043, 9.039], [0.383, 5.742, 1.755], [9.472, 2.361, 6.218], [6.988, 8.997, 7.323], [1.698, 4.917, 5.19], [2.903, 0.352, 9.951], [5.858, 4.315, 9.466], [2.323, 8.525, 8.485], [5.221, 1.791, 8.78], [2.051, 0.197, 3.73], [0.737, 2.641, 2.886], [9.577, 10.483, 7.356], [6.168, 9.243, 0.507], [3.428, 9.064, 1.481], [8.162, 2.547, 2.876], [0.146, 10.589, 9.751], [2.564, 6.436, 2.977], [8.403, 5.692, 9.223], [10.14, 7.656, 4.162], [0.245, 3.341, 10.727], [3.204, 1.221, 1.474], [10.503, 10.539, 4.864], [1.358, 7.622, 5.939], [3.938, 3.006, 6.351], [10.208, 4.955, 3.902]], "Y": [[3.869, 7.046, 8.98], [1.739, 7.471, 1.005], [6.667, 1.06, 7.102], [3.198, 6.578, 5.339], [9.345, 3.739, 8.051], [1.122, 9.099, 4.229], [7.502, 6.785, 7.222], [7.005, 0.536, 3.039], [5.629, 9.209, 5.515], [10.053, 9.908, 0.902], [3.14, 1.048, 5.345], [0.02, 8.645, 8.508], [8.467, 3.635, 4.83], [6.781, 2.229, 10.455], [8.843, 9.247, 5.44], [10.091, 5.525, 10.755], [9.906, 2.441, 1.43], [10.635, 6.213, 5.86], [7.152, 8.125, 2.147], [4.326, 5.52, 1.742], [7.398, 4.575, 1.92]], "Zr": [[1.433, 4.539, 3.17], [4.395, 10.491, 0.416], [9.145, 0.402, 9.178], [3.202, 10.297, 8.236], [1.814, 3.906, 7.016], [1.153, 1.642, 10.004], [4.413, 3.467, 8.349], [6.816, 9.078, 9.475], [10.841, 0.915, 6.343]]}}, "structure_relaxed_by_dft": {"cubic_cell_side_angstrom": 10.912, "positions_angstrom": {"Al": [[6.791, 5.692, 9.984], [1.675, 1.181, 2.352], [10.063, 6.471, 2.851], [4.41, 2.401, 2.081], [4.208, 8.679, 2.999], [5.078, 3.396, 5.024], [6.012, 6.359, 4.489]], "O": [[3.454, 8.72, 4.577], [0.523, 8.79, 2.089], [10.735, 1.838, 8.453], [7.242, 7.81, 4.639], [4.574, 10.828, 6.68], [8.657, 5.107, 6.441], [4.718, 5.011, 4.459], [5.323, 6.982, 6.085], [8.513, 3.818, 0.226], [0.264, 7.373, 10.214], [7.024, 0.097, 9.206], [9.504, 7.737, 7.008], [7.2, 10.862, 5.187], [0.518, 0.796, 1.07], [6.528, 2.962, 5.922], [5.674, 1.032, 1.159], [7.22, 5.244, 3.915], [8.806, 0.97, 0.243], [5.215, 7.187, 3.032], [6.386, 6.137, 0.724], [2.507, 2.892, 8.795], [4.785, 2.069, 3.838], [5.562, 3.582, 1.374], [3.331, 5.31, 7.582], [8.436, 9.864, 2.48], [8.021, 2.145, 8.595], [0.262, 4.882, 7.727], [5.533, 9.8, 3.218], [8.833, 6.585, 1.622], [4.668, 9.389, 9.447], [1.383, 2.296, 5.879], [3.374, 6.321, 10.867], [8.828, 9.194, 9.918], [1.763, 10.854, 6.955], [3.129, 3.758, 2.342], [6.138, 7.042, 9.031], [0.403, 5.727, 1.703], [9.447, 2.364, 6.202], [6.966, 9.023, 7.323], [1.654, 4.921, 5.188], [2.889, 0.344, 9.985], [5.857, 4.298, 9.448], [2.383, 8.536, 8.484], [5.168, 1.738, 8.794], [2.054, 0.171, 3.709], [0.763, 2.635, 2.878], [9.518, 10.488, 7.342], [6.179, 9.25, 0.542], [3.409, 9.043, 1.483], [8.156, 2.546, 2.864], [0.144, 10.568, 9.732], [2.553, 6.442, 2.979], [8.393, 5.678, 9.192], [10.147, 7.647, 4.152], [0.278, 3.327, 10.715], [3.209, 1.229, 1.477], [10.522, 10.535, 4.879], [1.326, 7.643, 5.994], [3.906, 2.986, 6.337], [10.169, 4.953, 3.829]], "Y": [[3.883, 7.025, 8.954], [1.752, 7.46, 0.966], [6.678, 1.02, 7.101], [3.168, 6.573, 5.354], [9.298, 3.74, 8.038], [1.12, 9.074, 4.214], [7.501, 6.815, 7.207], [7.009, 0.533, 3.021], [5.613, 9.205, 5.506], [10.03, 9.874, 0.898], [3.132, 1.03, 5.331], [0.094, 8.654, 8.421], [8.431, 3.632, 4.822], [6.776, 2.225, 10.453], [8.831, 9.258, 5.41], [10.128, 5.521, 10.683], [9.905, 2.446, 1.432], [10.601, 6.198, 5.836], [7.152, 8.104, 2.164], [4.346, 5.513, 1.732], [7.44, 4.593, 1.911]], "Zr": [[1.437, 4.543, 3.152], [4.387, 10.487, 0.446], [9.134, 0.399, 9.18], [3.25, 10.326, 8.251], [1.805, 3.898, 7.018], [1.158, 1.621, 9.993], [4.416, 3.436, 8.321], [6.81, 9.075, 9.491], [10.826, 0.926, 6.37]]}}, "run_times": ["melt and quench on the learned potential PET-MAD-S 1.6 (with VASP's single points, to correct its pressure), 6 runs (97 to 100 atoms): 4,149 to 9,472 s each on 4 vCPUs (AMD EPYC, Intel Xeon).", "r²SCAN+rVV10 relaxation in VASP, 6 runs (97 to 100 atoms): 246 to 527 s each on 16 vCPUs (AMD EPYC, Intel Xeon).", "r²SCAN response to a field in VASP, 4 runs (97 to 100 atoms): 1,371 to 2,476 s each on 16 vCPUs (AMD EPYC, Intel Xeon).", "r²SCAN+rVV10 force constants in VASP, 4 runs (97 to 100 atoms): 572 to 914 s each on 16 vCPUs (AMD EPYC, Intel Xeon).", "r²SCAN+rVV10 elastic constants in VASP, 6 runs (97 to 100 atoms): 597 to 1,065 s each on 16 vCPUs (AMD EPYC, Intel Xeon).", "HSE06 levels in VASP, 4 runs (97 to 100 atoms): 303 to 348 s each on 16 vCPUs (AMD EPYC).", "r²SCAN optical spectrum in VASP, 4 runs (97 to 100 atoms): 469 to 873 s each on 16 vCPUs (AMD EPYC, Intel Xeon)."]}